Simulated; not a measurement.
{"material": "amorphous Ge₂₈Si₂₀Te₅₂", "family": "chalcogenide glasses", "design": {"Ge": 28, "As": 0, "Sb": 0, "Si": 20, "Ga": 0, "chalcogens": {"Te": 100}}, "nominal_atomic_percent": {"Ge": 28, "Si": 20, "Te": 52.0}, "method": "A learned potential (a NEP fitted to r²SCAN-D3) cooled 16 melts of about 400 atoms from 1400 K at 0.5 K/ps in LAMMPS. The melts were cooled under 0.1 GPa, which was then released. The densities and neighbours are the potential's, at 300 K, over the 16 that stayed amorphous. The mean coordination counts an atom's neighbours, which lie within 1.18 times the sum of the covalent radii. The neighbours are counted in the same way. The rest are means over small cells, which the potential quenched faster. r²SCAN-D3 in the DFT code relaxed the atoms without spin, in a cell whose volume the potential had set, and HSE06 was run on the result. A gap lies between a cell's highest filled and lowest empty levels at Γ. The gap without tail states leaves about four orbitals per hundred atoms out of each band. The formation energy is from the elements' crystals, with no correction. The quench is many orders of magnitude faster than any real melt's, and the glass has no hydrogen or pores, so a deposited film may be denser or lighter. This composition may crystallise or unmix when it is really melted. In tests r²SCAN-D3 lowered the potential's resting cells by 20 to 75 meV/atom, so the potential's structures are approximate.", "check_against_measurements": {"summary": "This method's density was compared with 44 bulk chalcogenide glasses. It was 5% low on average and 12% low at worst, and a change between any two was off by 4.4% (root mean square). Between like glasses of one series it did no better than keeping the volume of an atom constant. The error follows the composition, for a reason that is unchecked. Ge–As–Se glasses with at most 25% Ge and at least 60% Se were 6 to 10% too light and GeS₂ 12%, while selenides with 33 to 40% Ge were within 2%, glasses with Ga within about 3%, and tellurides 0 to 5% too light. The number density is the same quantity over the known mean mass, so it has the same errors. No deposited film was compared, and nor was any gap, formation energy or coordination number.", "properties": {"density": {"bar": "met", "least_change_taken_as_resolved": "13%"}, "number density": {"bar": "met", "least_change_taken_as_resolved": "13%"}}}, "density_g_per_cm3": {"mean": 4.688, "standard_error": 0.009}, "atoms_per_nm3": {"mean": 30.583, "standard_error": 0.06}, "mean_coordination": {"mean": 2.998, "standard_error": 0.007}, "formation_energy_ev_per_atom": {"mean": 0.058, "standard_error": 0.002}, "r2scan_gap_ev": {"mean": 0.55, "standard_error": 0.07}, "r2scan_gap_without_tail_states_ev": {"mean": 1.146, "standard_error": 0.034}, "hse06_gap_ev": {"mean": 0.798, "standard_error": 0.094}, "hse06_gap_without_tail_states_ev": {"mean": 1.487, "standard_error": 0.038}, "each_glass_density_g_per_cm3": [4.698, 4.696, 4.693, 4.704, 4.664, 4.738, 4.646, 4.64, 4.709, 4.734, 4.596, 4.682, 4.678, 4.72, 4.717, 4.689], "neighbours": {"Ge": {"Ge": {"number": 0.916, "distance_angstrom": 2.541}, "Si": {"number": 0.438, "distance_angstrom": 2.431}, "Te": {"number": 2.335, "distance_angstrom": 2.721}}, "Si": {"Ge": {"number": 0.613, "distance_angstrom": 2.431}, "Si": {"number": 0.903, "distance_angstrom": 2.359}, "Te": {"number": 2.484, "distance_angstrom": 2.542}}, "Te": {"Ge": {"number": 1.258, "distance_angstrom": 2.721}, "Si": {"number": 0.955, "distance_angstrom": 2.542}, "Te": {"number": 0.028, "distance_angstrom": 2.979}}}, "small_cells": {"asked": 6, "relaxed": 6, "with_hse06": 6, "whose_relaxation_ended_early": 0, "with_crystalline_order": 0}, "run_times": ["a learned potential's quench at 0.5 K/ps in LAMMPS, 4 melts to a run, 4 runs (400 atoms): 6,197 to 6,315 s each on 4 vCPUs (AMD EPYC).", "a learned potential's quench of 6 small cells in LAMMPS (79 atoms): 292 s on 4 vCPUs (AMD EPYC).", "r²SCAN-D3 relaxation, 6 runs (79 to 81 atoms): 138 to 391 s each on 16 vCPUs (AMD EPYC).", "r²SCAN-D3 single point, 6 runs (79 to 81 atoms): 9 to 16 s each on 16 vCPUs (AMD EPYC).", "HSE06 single point, 6 runs (79 to 81 atoms): 24 to 54 s each on 16 vCPUs (AMD EPYC, Intel Xeon)."]}